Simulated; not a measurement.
{"formula": "HfIrPdGa", "space_group": "F-43m", "property": "plasma frequency and Fermi velocity", "method": {"name": "r²SCAN", "program": "The DFT code and BoltzTraP2 26.3.1", "known_error": "In our tests on 28 metals, its plasma frequencies missed the measured ones by 13% in the median and were mostly too high, most of all in the magnets Fe and FeSn, at 1.7 and 2.6 times the measured."}, "notes": ["BoltzTraP2 interpolated the bands from 120 irreducible k-points. The sums over the Fermi surface are at 300 K, without spin–orbit coupling. The plasma frequency is Drude's, unscreened. All electrons are taken to have one mean free path λ, which isn't calculated. Correlations that make electrons heavier are left out."], "values": {"plasma_frequency_eV": 5.0, "rms_fermi_velocity_1e5_m_per_s": 5.6, "resistivity_times_mean_free_path_1e-16_ohm_m2": 11.7}, "structure": {"cell": {"a": 6.343}, "sites": [["Hf", "4a", 0, 0, 0], ["Ir", "4c", 0.25, 0.25, 0.25], ["Pd", "4d", 0.75, 0.75, 0.75], ["Ga", "4b", 0.5, 0.5, 0.5]], "relaxed_in": "r²SCAN", "starting_structure": "a calculated one from the Alexandria database"}, "ground_state": {"method": "r²SCAN", "program": "dft", "energy_above_hull_meV_per_atom": 84, "magnetic_order": "none"}, "notes_on_the_results": {"notes": ["On their own k-mesh, these sums have 0.49 states per eV and atom at the Fermi level."]}, "run_times": {"this_property": ["r²SCAN single point with band energies, 3 runs (4 atoms, 9×9×9 k-mesh): from 10 s (bands at 56 k-points) to 26 s (bands at 320 k-points) on 4 vCPUs (Intel Xeon), summing to 56 s.", "BoltzTraP2, band interpolation and Boltzmann transport, 2 runs (4 atoms, 3 bands): 6 s (120 irreducible k-points) and 8 s (56 irreducible k-points) on 4 vCPUs.", "Together these used 4.7 vCPU-minutes."]}}